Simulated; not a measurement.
{"formula": "CuAs2O4", "space_group": "P4_2/mbc", "property": "relaxed structure and ground state", "method": {"name": "SCAN", "program": "VASP 6.6.1", "in_general": "The crystal is relaxed with density functional theory in VASP, a plane-wave PAW code, using SCAN, a meta-GGA functional, with spin. DFT starts from a learned potential's guess (PET-MAD or PET-OMat) where that lies near the starting structure, and from the starting structure too where the guess goes far. A few collinear magnetic orders are tried wherever a moment survives, and the relaxation keeps the starting symmetry unless such an order lowers it. All this is at 0 K, for perfectly ordered crystals, without zero-point energy, spin–orbit coupling, a Hubbard U or long-range dispersion forces. VASP gives the energies, forces and stresses, and our own optimiser moves the atoms and the cell, with the stress corrected for the finite cutoff."}, "caution": "Some of these results are doubtful; see the notes after them.", "values": {"volume_Å3_per_atom": 14.73, "density_g_per_cm3": 4.47, "formation_energy_eV_per_atom": -1.164, "band_gap_eV": 1.98, "least_direct_gap_eV": 2.18, "magnetic_order": "ferromagnetic", "net_spin_moment_μB_per_formula_unit": 1.0, "largest_atomic_spin_moment_μB": 0.71}, "structure": {"cell": {"a": 8.626, "c": 5.544}, "sites": [["Cu", "4d", 0, 0.5, 0.25], ["As", "8h", 0.1585, 0.2021, 0], ["O", "8g", 0.2033, 0.7033, 0.25], ["O", "8h", 0.1228, 0.4042, 0]], "relaxed_in": "SCAN", "starting_structure": "a measured one from the Crystallography Open Database", "before_relaxation": {"space_group": "P4_2/mbc", "cell": {"a": 8.592, "c": 5.573}, "sites": [["Cu", "4d", 0, 0.5, 0.25], ["As", "8h", 0.1613, 0.2008, 0], ["O", "8g", 0.2034, 0.7034, 0.25], ["O", "8h", 0.1246, 0.4029, 0]]}}, "measured": ["Measured at an unlisted temperature: a = 8.592 Å and c = 5.573 Å (Pertlik, Mineralogy and Petrology, 1975; COD 9009582). The relaxed volume is 0.3% larger. In the measured cell, the relaxed fractional coordinates put every atom within 0.03 Å of its measured place."], "notes_on_the_results": {"notes": ["Relaxed CuAs₂O₄: space group P4_2/mbc, 28 atoms in the primitive cell, 14.73 Å³ per atom, 4.47 g/cm³", "Neighbours: Cu has 6 O (4 at 1.93 and 2 at 2.48 Å). As has 3 O (1 at 1.77 and 2 at 1.83 Å) [AsO₃ trigonal pyramid]. O1 has 2 As at 1.83 Å (126° apart) and 1 Cu at 2.48 Å. O2 has 1 As at 1.77 Å and 2 Cu at 1.93 Å. The shortest Cu–Cu distance is 2.77 Å.", "Formation energy: −1.164 eV per atom, from fcc Cu (space group Fm-3m), grey As (space group R-3m) and O₂ molecules.", "Magnetism: undecided, since the lowest states are too close to rank with confidence. One has opposed spins and no net moment, and the results here are for another, which is ferromagnetic, with a net moment of 1.00 μB per formula unit (μ₀M = 0.113 T). The moments within atomic spheres, whose radii are about 0.4 of each atom's shortest bond and so grow with it, are Cu 0.71, O2 0.12 μB.", "This is the lowest state found from 11 collinear starts. On the structure relaxed from parallel spins, rougher runs with fewer k-points give the states these energies in meV per Cu, by the share of Cu–Cu pairs that are opposed: parallel, 0; none at 2.77 Å and half at 6.11 Å, +1.2; none at 2.77 Å and all at 6.11 Å, +1.8; half at 2.77 Å and all at 6.11 Å, +5.4; all at 2.77 Å and all at 6.11 Å, +10.3. With each relaxed and with the full k-points, the best other state lies 0.5 meV per Cu higher. In the rougher runs, an opposed order at +5.4 meV per Cu has a gap in SCAN that is 0.18 eV wider than parallel spins'. The list leaves out further states, from +5.4 up.", "Band gap (SCAN): 1.98 eV, from the top of the valence bands at M in the majority spin to the bottom of the conduction bands at A in the other. The least direct gap within one spin is 2.18 eV, at a point near k = (0.04, 0.04, 0.39). Here k is in the reciprocal axes of the conventional cell."]}, "run_times": {"this_calculation": ["VASP, SCAN single point, 8 runs (28 atoms, light settings): from 5.9 min (12 k-points) to 13 min (16 k-points, spin-polarised) on 4 vCPUs (AMD EPYC), summing to 90 min.", "VASP, SCAN single point, 5 runs (56 atoms, spin-polarised, light settings): from 13 min to 39 min (both of those: 6 k-points) on 16 vCPUs, summing to 2.0 h.", "The learned potential PET-OMat, finite-difference Hessian to precondition DFT's relaxation, 7 runs: from 7 s (28 atoms) to 15 s (56 atoms) on 4 vCPUs (AMD EPYC), summing to 89 s.", "VASP, SCAN relaxation, 2 runs (28 atoms, spin-polarised): 26 min (16 k-points, 4 steps) and 39 min (54 k-points, 3 steps) on 16 vCPUs (AMD EPYC).", "VASP, SCAN relaxation, 5 runs (spin-polarised): from 27 min (28 atoms, 64 k-points, 3 steps) to 2.6 h (56 atoms, 32 k-points, 3 steps) on 32 vCPUs, summing to 6.9 h.", "VASP, SCAN single point with band energies (28 atoms, 64 k-points, bands at 54 k-points, spin-polarised): 38 min on 16 vCPUs (Intel Xeon).", "Together these used 286 vCPU-hours."]}}